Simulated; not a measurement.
{"series": "Ta(CO)* → Ta* + CO*, on the clean faces of conductors", "what_changes": "the face", "about": "These values are gathered from the members' own records, and the series may have further members that aren't given here. A pair of members is compared in the methods that have both. The methods disagree on it if two put it in opposite orders, each by more than any stated margin, and it's otherwise too close to tell if one is within that margin. Signs are counted likewise. A percentage is null where the mean size is within the margin. Agreement between methods doesn't show that they're right.", "quantities": [{"quantity": "the reaction's energy, in eV", "methods_and_checks": ["Plane-wave PAW DFT. rev-vdW-DF2 made the structures and vibrations, from starts that learned potentials proposed, and r²SCAN+rVV10, optB88-vdW and RPBE are single points on those structures. optB88-vdW is close kin to rev-vdW-DF2, so their agreement shows little, and RPBE has no dispersion, so it binds large fragments too weakly. A star marks what is adsorbed. Each fragment is alone in its cell on a clean face, where a film that grows is crowded and rough. Energies are electronic, with no zero-point energy unless they say so. Against 9 binding energies of H, O and small molecules on Ru, Rh and Ir, derived from measurements, the mean absolute error was 0.33 eV (29% of the mean size) in rev-vdW-DF2, 0.49 (43%) in r²SCAN+rVV10, 0.33 (29%) in optB88-vdW and 0.29 (25%) in RPBE. In rev-vdW-DF2, all of them were too strong. RPBE's error is mostly that of NH₃ and two alkanes, which it binds too weakly or not at all. In rev-vdW-DF2, 7 differences between them of over 0.2 eV (0.61 on average) were 25% off, and 100% had the right sign. So rev-vdW-DF2 missed our pass mark (0.2 eV and 25%, with differences under 50% off and 85% right in sign). Trends between faces are barely tested. No measured case had a halogen, a precursor or a large ligand, or was on Mo or a compound. In all 26 whole reactions that were checked against tabulated enthalpies (of metal halides, carbonyls and RuO₄), all four methods put the way from the gaseous precursor to the film too far uphill, by a mean 1.6 to 1.9 eV a molecule (47% to 57% of the mean size). Their spread doesn't show this error, and how it's shared among the steps is unknown."], "members": [{"member": "Al₃Ta(110)", "rev-vdW-DF2": 1.26, "r²SCAN+rVV10": 1.44, "optB88-vdW": 1.28, "RPBE": 1.19}, {"member": "TaSi₂(10-12)", "note": "Ta(CO)* moves an atom of the slab by 1.29 Å, so it doesn't simply lie on the face as that was cut.", "rev-vdW-DF2": 0.96, "r²SCAN+rVV10": 1.05, "optB88-vdW": 0.97, "RPBE": 0.62}, {"member": "ε-TaN(10-11)", "rev-vdW-DF2": 1.1, "r²SCAN+rVV10": 1.29, "optB88-vdW": 1.05, "RPBE": 1.08}], "agreement": {"margin": 0.05, "all methods but RPBE": {"on_each_member's_sign": {"agree": 3, "disagree": 0}, "on_each_pair's_order": {"agree": 3, "disagree": 0}}, "all methods": {"on_each_member's_sign": {"agree": 3, "disagree": 0}, "on_each_pair's_order": {"agree": 3, "disagree": 0}}, "r²SCAN+rVV10 against rev-vdW-DF2": {"on_each_member's_sign": {"agree": 3, "disagree": 0}, "on_each_pair's_order": {"agree": 3, "disagree": 0}, "mean_difference": 0.153, "mean_absolute_difference_as_percent_of_the_mean_size": 13.9, "mean_absolute_difference_in_changes_between_members_as_percent_of_their_mean_size": 33.3}, "optB88-vdW against rev-vdW-DF2": {"on_each_member's_sign": {"agree": 3, "disagree": 0}, "on_each_pair's_order": {"agree": 3, "disagree": 0}, "mean_difference": -0.00667, "mean_absolute_difference_as_percent_of_the_mean_size": 2.4, "mean_absolute_difference_in_changes_between_members_as_percent_of_their_mean_size": 23.3}, "RPBE against rev-vdW-DF2": {"on_each_member's_sign": {"agree": 3, "disagree": 0}, "on_each_pair's_order": {"agree": 3, "disagree": 0}, "mean_difference": -0.143, "mean_absolute_difference_as_percent_of_the_mean_size": 13.0, "mean_absolute_difference_in_changes_between_members_as_percent_of_their_mean_size": 106.7}}}, {"quantity": "the barrier, as the rise from the reactants to the highest of them, the top and the products, in eV", "methods_and_checks": ["Plane-wave PAW DFT. rev-vdW-DF2 made the structures and vibrations, from starts that learned potentials proposed, and r²SCAN+rVV10, optB88-vdW and RPBE are single points on those structures. optB88-vdW is close kin to rev-vdW-DF2, so their agreement shows little, and RPBE has no dispersion, so it binds large fragments too weakly. A star marks what is adsorbed. Each fragment is alone in its cell on a clean face, where a film that grows is crowded and rough. Energies are electronic, with no zero-point energy unless they say so. Against 15 barriers of small molecules on Ru, Rh, Ir and NiAl, derived from measurements (three are those of functionals that match molecular beams, one of them RPBE), the mean absolute error was 0.41 eV (46% of the mean size) in rev-vdW-DF2, 0.50 (55%) in r²SCAN+rVV10, 0.35 (39%) in optB88-vdW and 0.16 (18%) in RPBE. On average rev-vdW-DF2 put the 7 from the gas 0.56 eV (77%) too low, the 5 splittings on the surface 0.29 eV (31%) too low and the 3 recombinations 0.28 eV (22%) too high. In rev-vdW-DF2, 29 differences between them of over 0.2 eV (0.87 on average) were 58% off, and 86% had the right sign. So rev-vdW-DF2 missed our pass mark (0.2 eV and 25%, with differences under 50% off and 85% right in sign). RPBE met it. Trends between faces are barely tested. No measured case had a halogen, a precursor or a large ligand, or was on Mo or a silicide. In all 26 whole reactions that were checked against tabulated enthalpies (of metal halides, carbonyls and RuO₄), all four methods put the way from the gaseous precursor to the film too far uphill, by a mean 1.6 to 1.9 eV a molecule (47% to 57% of the mean size). Their spread doesn't show this error, and how it's shared among the steps is unknown."], "members": [{"member": "Al₃Ta(110)", "rev-vdW-DF2": 1.64, "r²SCAN+rVV10": 1.82, "optB88-vdW": 1.6, "RPBE": 1.45}, {"member": "TaSi₂(10-12)", "note": "Ta(CO)* moves an atom of the slab by 1.29 Å, so it doesn't simply lie on the face as that was cut.", "rev-vdW-DF2": 1.26, "r²SCAN+rVV10": 1.42, "optB88-vdW": 1.27, "RPBE": 0.97}, {"member": "ε-TaN(10-11)", "note": "The minimum just after the top lies 0.24 eV below the products apart, so the way back from there is that much higher.", "rev-vdW-DF2": 1.11, "r²SCAN+rVV10": 1.36, "optB88-vdW": 1.05, "RPBE": 1.08}], "agreement": {"margin": 0.05, "all methods but RPBE": {"on_each_member's_sign": {"agree": 3, "disagree": 0}, "on_each_pair's_order": {"agree": 3, "disagree": 0}}, "all methods": {"on_each_member's_sign": {"agree": 3, "disagree": 0}, "on_each_pair's_order": {"agree": 2, "disagree": 1}}, "r²SCAN+rVV10 against rev-vdW-DF2": {"on_each_member's_sign": {"agree": 3, "disagree": 0}, "on_each_pair's_order": {"agree": 3, "disagree": 0}, "mean_difference": 0.197, "mean_absolute_difference_as_percent_of_the_mean_size": 14.7, "mean_absolute_difference_in_changes_between_members_as_percent_of_their_mean_size": 17.0}, "optB88-vdW against rev-vdW-DF2": {"on_each_member's_sign": {"agree": 3, "disagree": 0}, "on_each_pair's_order": {"agree": 3, "disagree": 0}, "mean_difference": -0.03, "mean_absolute_difference_as_percent_of_the_mean_size": 2.7, "mean_absolute_difference_in_changes_between_members_as_percent_of_their_mean_size": 13.2}, "RPBE against rev-vdW-DF2": {"on_each_member's_sign": {"agree": 3, "disagree": 0}, "on_each_pair's_order": {"agree": 2, "disagree": 1}, "mean_difference": -0.17, "mean_absolute_difference_as_percent_of_the_mean_size": 12.7, "mean_absolute_difference_in_changes_between_members_as_percent_of_their_mean_size": 49.1}}}]}